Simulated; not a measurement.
{"formula": "LaBN2", "space_group": "P-1", "property": "band gap under pressure", "method": {"name": "r²SCAN, from cells of slightly less and more volume with the shape and atoms relaxed, at 0 K", "program": "dft", "known_error": "In our tests of r²SCAN on nine mostly stiff crystals without moments, the gap's dE/d ln V was on average 1.0 eV from the measured one and its dE/dP 7 meV per GPa, though a soft crystal's error per GPa can be many times that."}, "notes": ["The remaining notes are on the crystal's structure and ground state.", "The gap in r²SCAN is typically 20 to 30% too narrow, by our tests."], "structure": {"cell": {"a": 6.613, "b": 6.929, "c": 7.817, "alpha": 105.95, "beta": 90.6, "gamma": 115.89}, "sites": [["La", "2i", 0.0332, 0.2826, 0.0782], ["La", "2i", 0.0394, 0.2852, 0.5627], ["La", "2i", 0.4436, 0.1629, 0.7979], ["B", "2i", 0.2342, 0.0809, 0.2744], ["B", "2i", 0.3984, 0.7095, 0.8269], ["B", "2i", 0.3987, 0.7215, 0.5143], ["N", "2i", 0.0125, 0.0169, 0.7516], ["N", "2i", 0.2625, 0.5909, 0.3402], ["N", "2i", 0.2665, 0.5548, 0.9212], ["N", "2i", 0.2723, 0.7149, 0.6709], ["N", "2i", 0.3535, 0.1401, 0.4559], ["N", "2i", 0.356, 0.1314, 0.1218]], "relaxed_in": "r²SCAN", "starting_structure": "a measured one from the Crystallography Open Database"}, "values": {"gap_slope_with_pressure_meV_per_GPa": -12.6, "gap_slope_with_log_volume_eV": 1.5, "least_direct_gap_slope_with_log_volume_eV": -1.27, "hydrostatic_bulk_modulus_GPa": 119}, "ground_state": {"method": "r²SCAN", "program": "dft", "energy_above_hull_meV_per_atom": 0, "band_gap_eV": 2.47, "magnetic_order": "none"}, "notes_on_the_results": {"notes": ["With 2% less and more volume (steps of 0.02 in ln V), and the shape and atoms relaxed, the pressure changes by +2.48 and −2.29 GPa, which is a bulk modulus of 119 GPa. Each 1% of volume changes a by 0.34%, b by 0.59% and c by 0.23%, and the angles too.", "The r²SCAN gap changes by −33 meV when squeezed and by +27 meV when stretched, so dE/d ln V is 1.50 eV and dE/dP is −12.6 meV per GPa.", "The least direct gap changes by +23 meV when squeezed and by −28 meV when stretched, so its dE/d ln V is −1.27 eV and its dE/dP is 10.6 meV per GPa.", "The remaining notes are on the crystal's structure and ground state.", "An estimate puts this formula's other structure higher. It rests on a stored DFT result in the DFT code's r²SCAN+rVV10, shifted by a fit to the scale of the DFT code's r²SCAN. Only the shift depends on a structure that a learned potential relaxed."]}, "run_times": {"this_property": ["r²SCAN relaxation in a fixed cell, 9 runs (24 atoms, 144 k-points): from 18 s (3 steps) to 50 s (6 steps) on 16 vCPUs (AMD EPYC), summing to 5.3 min.", "r²SCAN single point with band energies, 3 runs (24 atoms, 48 k-points): from 10 s (bands at 39 k-points) to 14 s (bands at 71 k-points) on 16 vCPUs (AMD EPYC), summing to 36 s.", "Together these used 95 vCPU-minutes."]}}